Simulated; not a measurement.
{"material": "amorphous Zr₀.₆Ba₀.₄O₁.₆ on 4H-SiC", "family": "amorphous insulators on GaN and silicon carbide", "design": {"channel": "4H-SiC", "host": "Zr", "guest": "Ba", "share": 0.4, "nitrogen": 0}, "what": "one periodic stack of partly crystallised Zr₀.₆Ba₀.₄O₁.₆ and 4H-SiC(0001), with two interfaces", "formula": "Ba14Zr21C120H24O68Si120", "method": "Quenched from the melt with the learned potential PET-MAD, and partly relaxed in r²SCAN with the channel's inner planes held. The barriers use this stack's line-up, HSE06 edges for the channel, and dielectric-dependent PBE0 edges for the vibrating glass. The channel is two mirrored halves, whose backs are capped with hydrogen and face each other across a gap.", "check_against_measurements": {"summary": "Barriers for holes were compared with 18 photoemission values from three groups, mostly of simple oxides on GaN. A change of insulator within one group's values was 0.63 eV off, against 1.03 eV for predicting no change, but among the metal oxides alone it was hardly better than predicting no change. Barriers for electrons failed the same check (1.6 eV off, no better than no change), and oxynitrides, the interface's own dipole and the other properties are unchecked.", "properties": {"barrier for holes": {"bar": "missed, with an error in a change of 0.63 eV, where 0.5 was allowed and predicting no change gives 1.03", "least_change_taken_as_resolved": "0.65 eV"}}, "failed": {"barrier for electrons": "an error in a change of 1.63 eV, against a bar of 0.50 and 1.60 for predicting no change"}}, "known_limit": "Against 12 measured cases on GaN and SiC, ten of this method's conduction edges were within about 0.8 eV, as often high as low. MgO's was about 3 eV too low, and that of an oxide of Al and Ti 1.5 eV too high. So a change in the barrier for electrons between insulators was no better than predicting none.", "caveats": ["By our own rule, a cell is partly crystallised if its cations' strongest Bragg peak is over half a perfect crystal's. Glassy ones have 0.15 to 0.4 of it, and some lie between.", "The hybrid's gaps of these glasses can miss those of real films by about 2 eV either way. Silica's is 9.9 eV against a measured 8.9 (Afanas'ev and Stesmans, 2000), and MgO's barriers on GaN are 2.3 eV for holes and 0.1 for electrons, against a measured 1.2 and 2.8 (Supardan and colleagues, 2019)."], "quench_ps": 13.8, "partly_crystallised": true, "strongest_bragg_peak_of_the_cations": 0.604, "barriers_ev": {"electrons": 1.401, "holes": 1.225}, "r2scan_gap_at_one_k_point_ev": 1.346, "largest_force_left_ev_angstrom": 0.115, "structure_from_learned_potential": {"lattice_angstrom": [[9.228, 5.328, 0.0], [-9.228, 5.328, 0.0], [0.0, 0.0, 47.622]], "sites_fractional": [["Si", 0.0016, 0.5046, 0.5755], ["Si", 0.1681, 0.8358, 0.5755], ["Si", 0.0051, 0.0022, 0.5755], ["Si", 0.1656, 0.3308, 0.5773], ["Si", 0.3346, 0.6696, 0.5767], ["Si", 0.336, 0.1697, 0.5764], ["Si", 0.5009, 0.5005, 0.5771], ["Si", 0.6632, 0.8329, 0.576], ["Si", 0.5005, 0.0018, 0.5747], ["Si", 0.6702, 0.3402, 0.5766], ["Si", 0.8362, 0.6709, 0.5758], ["Si", 0.8345, 0.1702, 0.5673], ["C", 0.1686, 0.6684, 0.5625], ["C", 0.335, 0.0028, 0.5623], ["C", 0.1688, 0.1682, 0.5624], ["C", 0.3333, 0.5003, 0.5638], ["C", 0.5007, 0.8349, 0.5619], ["C", 0.5029, 0.3361, 0.5627], ["C", 0.6674, 0.6688, 0.5631], ["C", 0.8337, 0.0007, 0.5632], ["C", 0.6675, 0.1713, 0.5622], ["C", 0.835, 0.5037, 0.5624], ["C", 0.0007, 0.835, 0.5618], ["C", 0.0021, 0.3369, 0.562], ["Si", 0.1671, 0.6672, 0.5229], ["Si", 0.333, 0.0002, 0.5228], ["Si", 0.1678, 0.1671, 0.5229], ["Si", 0.3335, 0.4999, 0.5236], ["Si", 0.4994, 0.8326, 0.5226], ["Si", 0.5004, 0.3342, 0.5231], ["Si", 0.6662, 0.6665, 0.5231], ["Si", 0.8332, 0.9991, 0.5221], ["Si", 0.6659, 0.1678, 0.5218], ["Si", 0.8334, 0.5012, 0.5228], ["Si", 0.0003, 0.8334, 0.5226], ["Si", 0.0014, 0.3349, 0.5219], ["C", 0.1667, 0.5, 0.5095], ["C", 0.3333, 0.8333, 0.5095], ["C", 0.1667, 1.0, 0.5095], ["C", 0.3333, 0.3333, 0.5095], ["C", 0.5, 0.6667, 0.5095], ["C", 0.5, 0.1667, 0.5095], ["C", 0.6667, 0.5, 0.5095], ["C", 0.8333, 0.8333, 0.5095], ["C", 0.6667, 1.0, 0.5095], ["C", 0.8333, 0.3333, 0.5095], ["C", 0.0, 0.6667, 0.5095], ["C", 0.0, 0.1667, 0.5095], ["Si", 0.1667, 0.5, 0.4697], ["Si", 0.3333, 0.8333, 0.4697], ["Si", 0.1667, 1.0, 0.4697], ["Si", 0.3333, 0.3333, 0.4697], ["Si", 0.5, 0.6667, 0.4697], ["Si", 0.5, 0.1667, 0.4697], ["Si", 0.6667, 0.5, 0.4697], ["Si", 0.8333, 0.8333, 0.4697], ["Si", 0.6667, 1.0, 0.4697], ["Si", 0.8333, 0.3333, 0.4697], ["Si", 0.0, 0.6667, 0.4697], ["Si", 0.0, 0.1667, 0.4697], ["C", 0.1667, 0.6667, 0.4565], ["C", 0.3333, 0.0, 0.4565], ["C", 0.1667, 0.1667, 0.4565], ["C", 0.3333, 0.5, 0.4565], ["C", 0.5, 0.8333, 0.4565], ["C", 0.5, 0.3333, 0.4565], ["C", 0.6667, 0.6667, 0.4565], ["C", 0.8333, 0.0, 0.4565], ["C", 0.6667, 0.1667, 0.4565], ["C", 0.8333, 0.5, 0.4565], ["C", 0.0, 0.8333, 0.4565], ["C", 0.0, 0.3333, 0.4565], ["Si", 0.1667, 0.6667, 0.4168], ["Si", 0.3333, 0.0, 0.4168], ["Si", 0.1667, 0.1667, 0.4168], ["Si", 0.3333, 0.5, 0.4168], ["Si", 0.5, 0.8333, 0.4168], ["Si", 0.5, 0.3333, 0.4168], ["Si", 0.6667, 0.6667, 0.4168], ["Si", 0.8333, 0.0, 0.4168], ["Si", 0.6667, 0.1667, 0.4168], ["Si", 0.8333, 0.5, 0.4168], ["Si", 0.0, 0.8333, 0.4168], ["Si", 0.0, 0.3333, 0.4168], ["C", 1.0, 0.5, 0.4037], ["C", 0.1667, 0.8333, 0.4037], ["C", 0.0, 0.0, 0.4037], ["C", 0.1667, 0.3333, 0.4037], ["C", 0.3333, 0.6667, 0.4037], ["C", 0.3333, 0.1667, 0.4037], ["C", 0.5, 0.5, 0.4037], ["C", 0.6667, 0.8333, 0.4037], ["C", 0.5, 1.0, 0.4037], ["C", 0.6667, 0.3333, 0.4037], ["C", 0.8333, 0.6667, 0.4037], ["C", 0.8333, 0.1667, 0.4037], ["Si", 1.0, 0.5, 0.364], ["Si", 0.1667, 0.8333, 0.364], ["Si", 0.0, 0.0, 0.364], ["Si", 0.1667, 0.3333, 0.364], ["Si", 0.3333, 0.6667, 0.364], ["Si", 0.3333, 0.1667, 0.364], ["Si", 0.5, 0.5, 0.364], ["Si", 0.6667, 0.8333, 0.364], ["Si", 0.5, 1.0, 0.364], ["Si", 0.6667, 0.3333, 0.364], ["Si", 0.8333, 0.6667, 0.364], ["Si", 0.8333, 0.1667, 0.364], ["C", 0.1667, 0.6667, 0.3507], ["C", 0.3333, 0.0, 0.3507], ["C", 0.1667, 0.1667, 0.3507], ["C", 0.3333, 0.5, 0.3507], ["C", 0.5, 0.8333, 0.3507], ["C", 0.5, 0.3333, 0.3507], ["C", 0.6667, 0.6667, 0.3507], ["C", 0.8333, 0.0, 0.3507], ["C", 0.6667, 0.1667, 0.3507], ["C", 0.8333, 0.5, 0.3507], ["C", 0.0, 0.8333, 0.3507], ["C", 0.0, 0.3333, 0.3507], ["H", 0.1667, 0.6667, 0.3283], ["H", 0.3333, 0.0, 0.3283], ["H", 0.1667, 0.1667, 0.3283], ["H", 0.3333, 0.5, 0.3283], ["H", 0.5, 0.8333, 0.3283], ["H", 0.5, 0.3333, 0.3283], ["H", 0.6667, 0.6667, 0.3283], ["H", 0.8333, 0.0, 0.3283], ["H", 0.6667, 0.1667, 0.3283], ["H", 0.8333, 0.5, 0.3283], ["H", 0.0, 0.8333, 0.3283], ["H", 0.0, 0.3333, 0.3283], ["Si", 0.9955, 0.5058, 0.9993], ["Si", 0.168, 0.8346, 0.0104], ["Si", 0.9994, 0.0052, 0.0107], ["Si", 0.1609, 0.3384, 0.9981], ["Si", 0.3306, 0.6641, 0.9979], ["Si", 0.326, 0.1633, 0.9985], ["Si", 0.4954, 0.4968, 0.9976], ["Si", 0.6665, 0.8336, 0.998], ["Si", 0.4985, 0.9998, 0.9977], ["Si", 0.667, 0.3379, 0.998], ["Si", 0.8301, 0.668, 0.9989], ["Si", 0.8303, 0.1737, 0.9979], ["C", 0.1658, 0.6665, 0.0138], ["C", 0.3337, 0.0024, 0.0138], ["C", 0.1662, 0.1729, 0.0135], ["C", 0.3298, 0.4993, 0.0125], ["C", 0.4982, 0.8327, 0.0116], ["C", 0.4955, 0.3299, 0.0118], ["C", 0.6646, 0.6669, 0.0122], ["C", 0.8311, 0.0035, 0.0131], ["C", 0.6633, 0.1678, 0.0121], ["C", 0.8314, 0.5043, 0.0133], ["C", 0.9988, 0.8352, 0.0137], ["C", 0.9964, 0.3382, 0.0125], ["Si", 0.1671, 0.6653, 0.0538], ["Si", 0.3356, 0.0019, 0.0537], ["Si", 0.1682, 0.1701, 0.0537], ["Si", 0.3332, 0.5003, 0.052], ["Si", 0.4999, 0.8326, 0.0517], ["Si", 0.4996, 0.333, 0.0518], ["Si", 0.6651, 0.6655, 0.052], ["Si", 0.8316, 0.0009, 0.0535], ["Si", 0.6663, 0.1673, 0.0519], ["Si", 0.8318, 0.4996, 0.0525], ["Si", 0.9987, 0.8324, 0.0547], ["Si", 0.999, 0.3345, 0.0522], ["C", 0.1667, 0.5, 0.066], ["C", 0.3333, 0.8333, 0.066], ["C", 0.1667, 1.0, 0.066], ["C", 0.3333, 0.3333, 0.066], ["C", 0.5, 0.6667, 0.066], ["C", 0.5, 0.1667, 0.066], ["C", 0.6667, 0.5, 0.066], ["C", 0.8333, 0.8333, 0.066], ["C", 0.6667, 1.0, 0.066], ["C", 0.8333, 0.3333, 0.066], ["C", 0.0, 0.6667, 0.066], ["C", 0.0, 0.1667, 0.066], ["Si", 0.1667, 0.5, 0.1057], ["Si", 0.3333, 0.8333, 0.1057], ["Si", 0.1667, 1.0, 0.1057], ["Si", 0.3333, 0.3333, 0.1057], ["Si", 0.5, 0.6667, 0.1057], ["Si", 0.5, 0.1667, 0.1057], ["Si", 0.6667, 0.5, 0.1057], ["Si", 0.8333, 0.8333, 0.1057], ["Si", 0.6667, 1.0, 0.1057], ["Si", 0.8333, 0.3333, 0.1057], ["Si", 0.0, 0.6667, 0.1057], ["Si", 0.0, 0.1667, 0.1057], ["C", 0.1667, 0.6667, 0.119], ["C", 0.3333, 0.0, 0.119], ["C", 0.1667, 0.1667, 0.119], ["C", 0.3333, 0.5, 0.119], ["C", 0.5, 0.8333, 0.119], ["C", 0.5, 0.3333, 0.119], ["C", 0.6667, 0.6667, 0.119], ["C", 0.8333, 0.0, 0.119], ["C", 0.6667, 0.1667, 0.119], ["C", 0.8333, 0.5, 0.119], ["C", 0.0, 0.8333, 0.119], ["C", 0.0, 0.3333, 0.119], ["Si", 0.1667, 0.6667, 0.1586], ["Si", 0.3333, 0.0, 0.1586], ["Si", 0.1667, 0.1667, 0.1586], ["Si", 0.3333, 0.5, 0.1586], ["Si", 0.5, 0.8333, 0.1586], ["Si", 0.5, 0.3333, 0.1586], ["Si", 0.6667, 0.6667, 0.1586], ["Si", 0.8333, 0.0, 0.1586], ["Si", 0.6667, 0.1667, 0.1586], ["Si", 0.8333, 0.5, 0.1586], ["Si", 0.0, 0.8333, 0.1586], ["Si", 0.0, 0.3333, 0.1586], ["C", 1.0, 0.5, 0.1717], ["C", 0.1667, 0.8333, 0.1717], ["C", 0.0, 0.0, 0.1717], ["C", 0.1667, 0.3333, 0.1717], ["C", 0.3333, 0.6667, 0.1717], ["C", 0.3333, 0.1667, 0.1717], ["C", 0.5, 0.5, 0.1717], ["C", 0.6667, 0.8333, 0.1717], ["C", 0.5, 1.0, 0.1717], ["C", 0.6667, 0.3333, 0.1717], ["C", 0.8333, 0.6667, 0.1717], ["C", 0.8333, 0.1667, 0.1717], ["Si", 1.0, 0.5, 0.2115], ["Si", 0.1667, 0.8333, 0.2115], ["Si", 0.0, 0.0, 0.2115], ["Si", 0.1667, 0.3333, 0.2115], ["Si", 0.3333, 0.6667, 0.2115], ["Si", 0.3333, 0.1667, 0.2115], ["Si", 0.5, 0.5, 0.2115], ["Si", 0.6667, 0.8333, 0.2115], ["Si", 0.5, 1.0, 0.2115], ["Si", 0.6667, 0.3333, 0.2115], ["Si", 0.8333, 0.6667, 0.2115], ["Si", 0.8333, 0.1667, 0.2115], ["C", 0.1667, 0.6667, 0.2247], ["C", 0.3333, 0.0, 0.2247], ["C", 0.1667, 0.1667, 0.2247], ["C", 0.3333, 0.5, 0.2247], ["C", 0.5, 0.8333, 0.2247], ["C", 0.5, 0.3333, 0.2247], ["C", 0.6667, 0.6667, 0.2247], ["C", 0.8333, 0.0, 0.2247], ["C", 0.6667, 0.1667, 0.2247], ["C", 0.8333, 0.5, 0.2247], ["C", 0.0, 0.8333, 0.2247], ["C", 0.0, 0.3333, 0.2247], ["H", 0.1667, 0.6667, 0.2472], ["H", 0.3333, 0.0, 0.2472], ["H", 0.1667, 0.1667, 0.2472], ["H", 0.3333, 0.5, 0.2472], ["H", 0.5, 0.8333, 0.2472], ["H", 0.5, 0.3333, 0.2472], ["H", 0.6667, 0.6667, 0.2472], ["H", 0.8333, 0.0, 0.2472], ["H", 0.6667, 0.1667, 0.2472], ["H", 0.8333, 0.5, 0.2472], ["H", 0.0, 0.8333, 0.2472], ["H", 0.0, 0.3333, 0.2472], ["O", 0.7615, 0.8058, 0.7579], ["Zr", 0.8005, 0.8343, 0.7985], ["Ba", 0.2077, 0.8691, 0.9421], ["O", 0.6878, 0.3589, 0.9644], ["O", 0.5472, 0.9017, 0.7195], ["O", 0.6571, 0.8313, 0.6109], ["Zr", 0.8914, 0.2578, 0.7975], ["O", 0.5357, 0.1779, 0.6602], ["O", 0.4744, 0.1357, 0.808], ["Zr", 0.0663, 0.8987, 0.8762], ["O", 0.8275, 0.4077, 0.81], ["O", 0.8403, 0.676, 0.6108], ["O", 0.6793, 0.3469, 0.6109], ["O", 0.907, 0.0643, 0.7922], ["Zr", 0.5177, 0.9625, 0.7991], ["O", 0.8285, 0.1684, 0.9643], ["O", 0.289, 0.2667, 0.7297], ["Zr", 0.8598, 0.4936, 0.6404], ["Zr", 0.0783, 0.1112, 0.8217], ["O", 0.063, 0.222, 0.6836], ["Ba", 0.1943, 0.4828, 0.6501], ["O", 0.2356, 0.2415, 0.7978], ["Ba", 0.7304, 0.0086, 0.8596], ["O", 0.2578, 0.4406, 0.9118], ["O", 0.0172, 0.6873, 0.6605], ["O", 0.9209, 0.9246, 0.8525], ["O", 0.696, 0.2157, 0.716], ["O", 0.0064, 0.9685, 0.7197], ["Ba", 0.0883, 0.7041, 0.8001], ["Zr", 0.1874, 0.8215, 0.6918], ["O", 0.4364, 0.9217, 0.8408], ["O", 0.3223, 0.9742, 0.8898], ["O", 0.5127, 0.5029, 0.6115], ["O", 0.5432, 0.3816, 0.7561], ["O", 0.9058, 0.3778, 0.6632], ["O", 0.4768, 0.9969, 0.9644], ["O", 0.1232, 0.7508, 0.8558], ["O", 0.3053, 0.6499, 0.9643], ["O", 0.3475, 0.182, 0.6103], ["O", 0.1081, 0.0236, 0.9091], ["Ba", 0.8209, 0.0615, 0.7356], ["Ba", 0.835, 0.4832, 0.8657], ["O", 0.689, 0.85, 0.9648], ["Zr", 0.4224, 0.1038, 0.8487], ["O", 0.6452, 0.9906, 0.6648], ["Ba", 0.6478, 0.1668, 0.9266], ["Zr", 0.4365, 0.7211, 0.7001], ["O", 0.1611, 0.9818, 0.6678], ["O", 0.6959, 0.1253, 0.7798], ["O", 0.7199, 0.5827, 0.7106], ["O", 0.3439, 0.8385, 0.7791], ["Zr", 0.1334, 0.4855, 0.9335], ["O", 0.9303, 0.4226, 0.9154], ["Zr", 0.6671, 0.6745, 0.6401], ["Ba", 0.9389, 0.4514, 0.7181], ["O", 0.2855, 0.1288, 0.9659], ["Zr", 0.4888, 0.3038, 0.6407], ["O", 0.4894, 0.4904, 0.9643], ["Ba", 0.5161, 0.6798, 0.9282], ["Ba", 0.2948, 0.4564, 0.7693], ["O", 0.5015, 0.6819, 0.6611], ["Zr", 0.0285, 0.8622, 0.6371], ["Zr", 0.8739, 0.7476, 0.7315], ["Ba", 0.297, 0.082, 0.7643], ["O", 0.8584, 0.6924, 0.9654], ["O", 0.1608, 0.8406, 0.6092], ["O", 0.7044, 0.6115, 0.8097], ["O", 0.5166, 0.0094, 0.6084], ["O", 0.0067, 0.5342, 0.9657], ["O", 0.2201, 0.0892, 0.8507], ["O", 0.3643, 0.8417, 0.6689], ["Zr", 0.5057, 0.4228, 0.7155], ["O", 0.3454, 0.6865, 0.6108], ["O", 0.9966, 0.4991, 0.6095], ["Zr", 0.174, 0.1394, 0.6972], ["O", 0.5249, 0.8594, 0.8915], ["O", 0.3894, 0.3221, 0.6773], ["O", 0.861, 0.5985, 0.7631], ["O", 0.8419, 0.8353, 0.6561], ["Zr", 0.8408, 0.5437, 0.9339], ["Zr", 0.5451, 0.0691, 0.6938], ["O", 0.9495, 0.7152, 0.9057], ["O", 0.6689, 0.4516, 0.9111], ["O", 0.6047, 0.2197, 0.8678], ["O", 0.6361, 0.8658, 0.8127], ["O", 0.3372, 0.0128, 0.7102], ["O", 0.0005, 0.9967, 0.6094], ["O", 0.141, 0.3175, 0.6103], ["O", 0.0237, 0.9063, 0.8002], ["O", 0.6748, 0.4996, 0.6548], ["Ba", 0.8886, 0.1261, 0.6422], ["O", 0.0215, 0.3726, 0.7672], ["Zr", 0.3229, 0.7988, 0.878], ["Zr", 0.7005, 0.4603, 0.7861], ["Zr", 0.4952, 0.8642, 0.6367], ["O", 0.9866, 0.2412, 0.8336], ["O", 0.2249, 0.6401, 0.7033], ["O", 0.1429, 0.3281, 0.9643], ["Ba", 0.3714, 0.2943, 0.9228], ["Ba", 0.9549, 0.0363, 0.9457], ["O", 0.2252, 0.6799, 0.9119], ["O", 0.4502, 0.5689, 0.7228], ["O", 0.0556, 0.7389, 0.7243]]}, "structure_after_r2scan": {"lattice_angstrom": [[9.228, 5.328, 0.0], [-9.228, 5.328, 0.0], [0.0, 0.0, 47.622]], "sites_fractional": [["Si", 0.0011, 0.5027, 0.5754], ["Si", 0.1681, 0.8342, 0.5754], ["Si", 0.0054, 0.0008, 0.5755], ["Si", 0.1644, 0.3288, 0.5771], ["Si", 0.3342, 0.668, 0.5765], ["Si", 0.3357, 0.1681, 0.5764], ["Si", 0.5001, 0.4985, 0.577], ["Si", 0.6631, 0.8312, 0.576], ["Si", 0.5002, 0.9998, 0.5746], ["Si", 0.6696, 0.338, 0.5763], ["Si", 0.8359, 0.6687, 0.5757], ["Si", 0.8343, 0.1689, 0.5673], ["C", 0.1683, 0.6671, 0.5624], ["C", 0.3348, 0.0014, 0.5623], ["C", 0.1686, 0.1668, 0.5624], ["C", 0.3327, 0.4988, 0.5638], ["C", 0.5007, 0.8335, 0.5619], ["C", 0.5022, 0.3344, 0.5626], ["C", 0.6673, 0.6672, 0.5631], ["C", 0.8337, 0.9996, 0.5632], ["C", 0.667, 0.1694, 0.562], ["C", 0.8347, 0.502, 0.5623], ["C", 0.0005, 0.8335, 0.5618], ["C", 0.0016, 0.3355, 0.5618], ["Si", 0.167, 0.6669, 0.523], ["Si", 0.333, 0.9999, 0.5229], ["Si", 0.1679, 0.1668, 0.5231], ["Si", 0.3334, 0.4994, 0.5237], ["Si", 0.4992, 0.8322, 0.5227], ["Si", 0.5003, 0.3339, 0.5232], ["Si", 0.6661, 0.6661, 0.5232], ["Si", 0.8332, 0.999, 0.5221], ["Si", 0.666, 0.1675, 0.5218], ["Si", 0.8333, 0.5009, 0.5228], ["Si", 0.0004, 0.8332, 0.5227], ["Si", 0.001, 0.3345, 0.5218], ["C", 0.1667, 0.5, 0.5095], ["C", 0.3333, 0.8333, 0.5095], ["C", 0.1667, 1.0, 0.5095], ["C", 0.3333, 0.3333, 0.5095], ["C", 0.5, 0.6667, 0.5095], ["C", 0.5, 0.1667, 0.5095], ["C", 0.6667, 0.5, 0.5095], ["C", 0.8333, 0.8333, 0.5095], ["C", 0.6667, 1.0, 0.5095], ["C", 0.8333, 0.3333, 0.5095], ["C", 0.0, 0.6667, 0.5095], ["C", 0.0, 0.1667, 0.5095], ["Si", 0.1667, 0.5, 0.4697], ["Si", 0.3333, 0.8333, 0.4697], ["Si", 0.1667, 1.0, 0.4697], ["Si", 0.3333, 0.3333, 0.4697], ["Si", 0.5, 0.6667, 0.4697], ["Si", 0.5, 0.1667, 0.4697], ["Si", 0.6667, 0.5, 0.4697], ["Si", 0.8333, 0.8333, 0.4697], ["Si", 0.6667, 1.0, 0.4697], ["Si", 0.8333, 0.3333, 0.4697], ["Si", 0.0, 0.6667, 0.4697], ["Si", 0.0, 0.1667, 0.4697], ["C", 0.1667, 0.6667, 0.4565], ["C", 0.3333, 0.0, 0.4565], ["C", 0.1667, 0.1667, 0.4565], ["C", 0.3333, 0.5, 0.4565], ["C", 0.5, 0.8333, 0.4565], ["C", 0.5, 0.3333, 0.4565], ["C", 0.6667, 0.6667, 0.4565], ["C", 0.8333, 0.0, 0.4565], ["C", 0.6667, 0.1667, 0.4565], ["C", 0.8333, 0.5, 0.4565], ["C", 0.0, 0.8333, 0.4565], ["C", 0.0, 0.3333, 0.4565], ["Si", 0.1667, 0.6667, 0.4168], ["Si", 0.3333, 0.0, 0.4168], ["Si", 0.1667, 0.1667, 0.4168], ["Si", 0.3333, 0.5, 0.4168], ["Si", 0.5, 0.8333, 0.4168], ["Si", 0.5, 0.3333, 0.4168], ["Si", 0.6667, 0.6667, 0.4168], ["Si", 0.8333, 0.0, 0.4168], ["Si", 0.6667, 0.1667, 0.4168], ["Si", 0.8333, 0.5, 0.4168], ["Si", 0.0, 0.8333, 0.4168], ["Si", 0.0, 0.3333, 0.4168], ["C", 1.0, 0.5, 0.4037], ["C", 0.1667, 0.8333, 0.4037], ["C", 0.0, 0.0, 0.4037], ["C", 0.1667, 0.3333, 0.4037], ["C", 0.3333, 0.6667, 0.4037], ["C", 0.3333, 0.1667, 0.4037], ["C", 0.5, 0.5, 0.4037], ["C", 0.6667, 0.8333, 0.4037], ["C", 0.5, 1.0, 0.4037], ["C", 0.6667, 0.3333, 0.4037], ["C", 0.8333, 0.6667, 0.4037], ["C", 0.8333, 0.1667, 0.4037], ["Si", 1.0, 0.5, 0.364], ["Si", 0.1667, 0.8333, 0.364], ["Si", 0.0, 0.0, 0.364], ["Si", 0.1667, 0.3333, 0.364], ["Si", 0.3333, 0.6667, 0.364], ["Si", 0.3333, 0.1667, 0.364], ["Si", 0.5, 0.5, 0.364], ["Si", 0.6667, 0.8333, 0.364], ["Si", 0.5, 1.0, 0.364], ["Si", 0.6667, 0.3333, 0.364], ["Si", 0.8333, 0.6667, 0.364], ["Si", 0.8333, 0.1667, 0.364], ["C", 0.1667, 0.6667, 0.3507], ["C", 0.3333, 0.0, 0.3507], ["C", 0.1667, 0.1667, 0.3507], ["C", 0.3333, 0.5, 0.3507], ["C", 0.5, 0.8333, 0.3507], ["C", 0.5, 0.3333, 0.3507], ["C", 0.6667, 0.6667, 0.3507], ["C", 0.8333, 0.0, 0.3507], ["C", 0.6667, 0.1667, 0.3507], ["C", 0.8333, 0.5, 0.3507], ["C", 0.0, 0.8333, 0.3507], ["C", 0.0, 0.3333, 0.3507], ["H", 0.1667, 0.6667, 0.3283], ["H", 0.3333, 0.0, 0.3283], ["H", 0.1667, 0.1667, 0.3283], ["H", 0.3333, 0.5, 0.3283], ["H", 0.5, 0.8333, 0.3283], ["H", 0.5, 0.3333, 0.3283], ["H", 0.6667, 0.6667, 0.3283], ["H", 0.8333, 0.0, 0.3283], ["H", 0.6667, 0.1667, 0.3283], ["H", 0.8333, 0.5, 0.3283], ["H", 0.0, 0.8333, 0.3283], ["H", 0.0, 0.3333, 0.3283], ["Si", 0.9955, 0.5039, 0.9993], ["Si", 0.1678, 0.8335, 0.0102], ["Si", 0.9996, 0.0038, 0.0105], ["Si", 0.1611, 0.3371, 0.9984], ["Si", 0.3313, 0.6627, 0.9982], ["Si", 0.3252, 0.1613, 0.9986], ["Si", 0.495, 0.4945, 0.9977], ["Si", 0.6657, 0.8313, 0.998], ["Si", 0.4991, 0.9985, 0.9979], ["Si", 0.6669, 0.3357, 0.9979], ["Si", 0.8294, 0.6657, 0.9989], ["Si", 0.8311, 0.1714, 0.9978], ["C", 0.1659, 0.6659, 0.0137], ["C", 0.3336, 0.0007, 0.0138], ["C", 0.1658, 0.1715, 0.0137], ["C", 0.3305, 0.4983, 0.0126], ["C", 0.4986, 0.8317, 0.0117], ["C", 0.4956, 0.3282, 0.0117], ["C", 0.6641, 0.6648, 0.0122], ["C", 0.8311, 0.0013, 0.0131], ["C", 0.6641, 0.1665, 0.012], ["C", 0.8311, 0.5024, 0.0132], ["C", 0.9982, 0.8335, 0.0141], ["C", 0.9966, 0.3369, 0.0126], ["Si", 0.1673, 0.6654, 0.0537], ["Si", 0.3355, 0.0013, 0.0536], ["Si", 0.1679, 0.1698, 0.0537], ["Si", 0.3333, 0.5, 0.0519], ["Si", 0.5, 0.8322, 0.0516], ["Si", 0.4995, 0.3324, 0.0516], ["Si", 0.6647, 0.6647, 0.0518], ["Si", 0.8317, 0.0007, 0.0534], ["Si", 0.6666, 0.1671, 0.0517], ["Si", 0.8314, 0.499, 0.0523], ["Si", 0.9984, 0.8319, 0.0549], ["Si", 0.9987, 0.3343, 0.052], ["C", 0.1667, 0.5, 0.066], ["C", 0.3333, 0.8333, 0.066], ["C", 0.1667, 1.0, 0.066], ["C", 0.3333, 0.3333, 0.066], ["C", 0.5, 0.6667, 0.066], ["C", 0.5, 0.1667, 0.066], ["C", 0.6667, 0.5, 0.066], ["C", 0.8333, 0.8333, 0.066], ["C", 0.6667, 1.0, 0.066], ["C", 0.8333, 0.3333, 0.066], ["C", 0.0, 0.6667, 0.066], ["C", 0.0, 0.1667, 0.066], ["Si", 0.1667, 0.5, 0.1057], ["Si", 0.3333, 0.8333, 0.1057], ["Si", 0.1667, 1.0, 0.1057], ["Si", 0.3333, 0.3333, 0.1057], ["Si", 0.5, 0.6667, 0.1057], ["Si", 0.5, 0.1667, 0.1057], ["Si", 0.6667, 0.5, 0.1057], ["Si", 0.8333, 0.8333, 0.1057], ["Si", 0.6667, 1.0, 0.1057], ["Si", 0.8333, 0.3333, 0.1057], ["Si", 0.0, 0.6667, 0.1057], ["Si", 0.0, 0.1667, 0.1057], ["C", 0.1667, 0.6667, 0.119], ["C", 0.3333, 0.0, 0.119], ["C", 0.1667, 0.1667, 0.119], ["C", 0.3333, 0.5, 0.119], ["C", 0.5, 0.8333, 0.119], ["C", 0.5, 0.3333, 0.119], ["C", 0.6667, 0.6667, 0.119], ["C", 0.8333, 0.0, 0.119], ["C", 0.6667, 0.1667, 0.119], ["C", 0.8333, 0.5, 0.119], ["C", 0.0, 0.8333, 0.119], ["C", 0.0, 0.3333, 0.119], ["Si", 0.1667, 0.6667, 0.1586], ["Si", 0.3333, 0.0, 0.1586], ["Si", 0.1667, 0.1667, 0.1586], ["Si", 0.3333, 0.5, 0.1586], ["Si", 0.5, 0.8333, 0.1586], ["Si", 0.5, 0.3333, 0.1586], ["Si", 0.6667, 0.6667, 0.1586], ["Si", 0.8333, 0.0, 0.1586], ["Si", 0.6667, 0.1667, 0.1586], ["Si", 0.8333, 0.5, 0.1586], ["Si", 0.0, 0.8333, 0.1586], ["Si", 0.0, 0.3333, 0.1586], ["C", 1.0, 0.5, 0.1717], ["C", 0.1667, 0.8333, 0.1717], ["C", 0.0, 0.0, 0.1717], ["C", 0.1667, 0.3333, 0.1717], ["C", 0.3333, 0.6667, 0.1717], ["C", 0.3333, 0.1667, 0.1717], ["C", 0.5, 0.5, 0.1717], ["C", 0.6667, 0.8333, 0.1717], ["C", 0.5, 1.0, 0.1717], ["C", 0.6667, 0.3333, 0.1717], ["C", 0.8333, 0.6667, 0.1717], ["C", 0.8333, 0.1667, 0.1717], ["Si", 1.0, 0.5, 0.2115], ["Si", 0.1667, 0.8333, 0.2115], ["Si", 0.0, 0.0, 0.2115], ["Si", 0.1667, 0.3333, 0.2115], ["Si", 0.3333, 0.6667, 0.2115], ["Si", 0.3333, 0.1667, 0.2115], ["Si", 0.5, 0.5, 0.2115], ["Si", 0.6667, 0.8333, 0.2115], ["Si", 0.5, 1.0, 0.2115], ["Si", 0.6667, 0.3333, 0.2115], ["Si", 0.8333, 0.6667, 0.2115], ["Si", 0.8333, 0.1667, 0.2115], ["C", 0.1667, 0.6667, 0.2247], ["C", 0.3333, 0.0, 0.2247], ["C", 0.1667, 0.1667, 0.2247], ["C", 0.3333, 0.5, 0.2247], ["C", 0.5, 0.8333, 0.2247], ["C", 0.5, 0.3333, 0.2247], ["C", 0.6667, 0.6667, 0.2247], ["C", 0.8333, 0.0, 0.2247], ["C", 0.6667, 0.1667, 0.2247], ["C", 0.8333, 0.5, 0.2247], ["C", 0.0, 0.8333, 0.2247], ["C", 0.0, 0.3333, 0.2247], ["H", 0.1667, 0.6667, 0.2472], ["H", 0.3333, 0.0, 0.2472], ["H", 0.1667, 0.1667, 0.2472], ["H", 0.3333, 0.5, 0.2472], ["H", 0.5, 0.8333, 0.2472], ["H", 0.5, 0.3333, 0.2472], ["H", 0.6667, 0.6667, 0.2472], ["H", 0.8333, 0.0, 0.2472], ["H", 0.6667, 0.1667, 0.2472], ["H", 0.8333, 0.5, 0.2472], ["H", 0.0, 0.8333, 0.2472], ["H", 0.0, 0.3333, 0.2472], ["O", 0.7652, 0.7964, 0.7586], ["Zr", 0.8044, 0.8241, 0.7991], ["Ba", 0.2124, 0.862, 0.9428], ["O", 0.6882, 0.3544, 0.9643], ["O", 0.5508, 0.8932, 0.7184], ["O", 0.6575, 0.8281, 0.6108], ["Zr", 0.8974, 0.2486, 0.798], ["O", 0.5359, 0.1692, 0.6595], ["O", 0.4797, 0.1264, 0.8089], ["Zr", 0.0722, 0.8925, 0.877], ["O", 0.836, 0.4004, 0.8104], ["O", 0.8398, 0.6713, 0.6107], ["O", 0.6782, 0.3427, 0.6106], ["O", 0.909, 0.0529, 0.7932], ["Zr", 0.5218, 0.9527, 0.7998], ["O", 0.8322, 0.1633, 0.9644], ["O", 0.296, 0.2585, 0.7303], ["Zr", 0.8588, 0.4872, 0.6401], ["Zr", 0.0828, 0.101, 0.8221], ["O", 0.0656, 0.215, 0.6856], ["Ba", 0.1953, 0.4829, 0.6491], ["O", 0.238, 0.2293, 0.7978], ["Ba", 0.7346, 0.9993, 0.8596], ["O", 0.2529, 0.4289, 0.9118], ["O", 0.0185, 0.6811, 0.6598], ["O", 0.9262, 0.917, 0.8537], ["O", 0.6928, 0.2082, 0.7157], ["O", 0.0117, 0.9604, 0.7207], ["Ba", 0.0938, 0.6961, 0.801], ["Zr", 0.1886, 0.8126, 0.6911], ["O", 0.4396, 0.9116, 0.8414], ["O", 0.3252, 0.9664, 0.8907], ["O", 0.5112, 0.4986, 0.6114], ["O", 0.5514, 0.3756, 0.7566], ["O", 0.9058, 0.3709, 0.6626], ["O", 0.4773, 0.9954, 0.9646], ["O", 0.1278, 0.7442, 0.8569], ["O", 0.3067, 0.6474, 0.9646], ["O", 0.3455, 0.1778, 0.6103], ["O", 0.1123, 0.0193, 0.91], ["Ba", 0.8224, 0.0511, 0.7361], ["Ba", 0.8357, 0.478, 0.8657], ["O", 0.6879, 0.846, 0.9647], ["Zr", 0.4279, 0.0958, 0.8494], ["O", 0.6483, 0.9869, 0.6638], ["Ba", 0.6513, 0.1605, 0.9266], ["Zr", 0.4371, 0.7099, 0.7], ["O", 0.1595, 0.9746, 0.6677], ["O", 0.7008, 0.1159, 0.7808], ["O", 0.7262, 0.5736, 0.711], ["O", 0.3488, 0.8312, 0.7795], ["Zr", 0.133, 0.4778, 0.9339], ["O", 0.9298, 0.4159, 0.9159], ["Zr", 0.6663, 0.6681, 0.6398], ["Ba", 0.9427, 0.4415, 0.7181], ["O", 0.2803, 0.1222, 0.9662], ["Zr", 0.4885, 0.296, 0.6408], ["O", 0.4884, 0.4852, 0.9644], ["Ba", 0.5151, 0.6726, 0.9285], ["Ba", 0.298, 0.4442, 0.7687], ["O", 0.502, 0.676, 0.6606], ["Zr", 0.0286, 0.8569, 0.6368], ["Zr", 0.8787, 0.7381, 0.7321], ["Ba", 0.3035, 0.0728, 0.7645], ["O", 0.8616, 0.6923, 0.9656], ["O", 0.1621, 0.8371, 0.6091], ["O", 0.7095, 0.6017, 0.8108], ["O", 0.5167, 0.0072, 0.6083], ["O", 0.0075, 0.532, 0.9657], ["O", 0.2255, 0.0796, 0.851], ["O", 0.366, 0.8348, 0.6687], ["Zr", 0.5119, 0.4135, 0.7157], ["O", 0.3451, 0.6834, 0.6105], ["O", 0.9961, 0.4956, 0.6093], ["Zr", 0.1777, 0.1309, 0.698], ["O", 0.5291, 0.8548, 0.8923], ["O", 0.3929, 0.3127, 0.6778], ["O", 0.8688, 0.5927, 0.7639], ["O", 0.8415, 0.829, 0.6558], ["Zr", 0.8416, 0.5391, 0.9342], ["Zr", 0.5449, 0.06, 0.6934], ["O", 0.9536, 0.711, 0.9065], ["O", 0.6701, 0.4491, 0.9113], ["O", 0.6108, 0.2109, 0.8686], ["O", 0.6391, 0.855, 0.8132], ["O", 0.3369, 0.0042, 0.7097], ["O", 0.0003, 0.9923, 0.6094], ["O", 0.137, 0.3128, 0.6101], ["O", 0.0271, 0.896, 0.8008], ["O", 0.6738, 0.4934, 0.6547], ["Ba", 0.8958, 0.12, 0.6436], ["O", 0.0231, 0.3592, 0.7669], ["Zr", 0.3263, 0.7922, 0.8787], ["Zr", 0.7073, 0.4527, 0.7867], ["Zr", 0.4975, 0.8619, 0.6362], ["O", 0.9934, 0.232, 0.834], ["O", 0.2258, 0.6299, 0.7026], ["O", 0.1438, 0.3254, 0.9646], ["Ba", 0.3701, 0.2854, 0.9227], ["Ba", 0.9576, 0.0258, 0.9462], ["O", 0.2285, 0.6723, 0.9124], ["O", 0.4551, 0.5599, 0.7223], ["O", 0.0573, 0.7269, 0.7235]]}, "definitions": "The barrier for holes is the channel's valence edge less the insulator's, and that for electrons is the insulator's conduction edge less the channel's. By our own rule, the glass's valence edge passes over one filled level for every 20 anions, which in oxides usually puts it 0.2 to 0.7 eV under the highest, and with nitrogen can put it further. Its conduction edge passes over up to as many empty levels that are spread over fewer than ten atoms.", "run_times": ["r²SCAN and HSE06 on the channel's crystal (8 atoms): 8 s on 16 vCPUs (Intel Xeon).", "melt, quench and vibrations of the glass with PET-MAD, 6 runs (96 atoms): 1,383 to 2,391 s each on 4 vCPUs (AMD EPYC).", "r²SCAN relaxation of the glass in the DFT code, 6 runs (96 atoms): 155 to 1,213 s each on 16 vCPUs (Intel Xeon).", "levels of the glass in the DFT code, once with HSE06 and twice with dielectric-dependent PBE0, 6 runs (96 atoms): 317 to 532 s each on 16 vCPUs (Intel Xeon).", "melt and quench of the insulator on the channel with PET-MAD, 10 runs (271 atoms): 1,001 to 1,258 s each on 16 vCPUs (Intel Xeon).", "r²SCAN relaxation of the stack in the DFT code, 10 runs (367 atoms): 200 to 498 s each on 16 vCPUs (Intel Xeon)."]}